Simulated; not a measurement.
{"formula": "Ti2FeAs", "space_group": "P2_1/m", "property": "magnetic moments under pressure", "method": {"name": "r²SCAN, from cells of slightly less and more volume with the shape and atoms relaxed, at 0 K", "program": "dft", "known_error": "In our tests of r²SCAN on three strongly magnetic metals, the net moment's fall with pressure was within 12% of the measured one in two of them, but three times too small in YFe₂, and in 29 crystals whose d ln m/d ln V was 1 or more, another meta-GGA found no magnetic order in half, and typically differed by a factor of two in the rest."}, "notes": ["The remaining notes are on the crystal's structure and ground state.", "r²SCAN puts the magnetic metals Cr, Fe and Co too low in energy beside many of their compounds, so one that has been made can seem unstable, most of all where that element is among its competing phases.", "r²SCAN can give a metal moments that are too large, or that the real one lacks, and can choose the wrong order."], "values": {"log_moment_slope_with_log_volume": 2.05, "hydrostatic_bulk_modulus_GPa": 128}, "structure": {"cell": {"a": 5.072, "b": 3.607, "c": 7.088, "beta": 110.5}, "sites": [["Ti", "2e", 0.1944, 0.25, 0.4162], ["Ti", "2e", 0.7414, 0.25, 0.9371], ["Fe", "2e", 0.1096, 0.25, 0.7852], ["As", "2e", 0.6213, 0.25, 0.2875]], "relaxed_in": "r²SCAN", "starting_structure": "a guess, made by putting other elements into a structure that a learned potential had relaxed, and scaling its cell"}, "ground_state": {"method": "r²SCAN", "program": "dft", "energy_above_hull_meV_per_atom": 185, "magnetic_order": "antiferromagnetic"}, "notes_on_the_results": {"notes": ["With 2% less and more volume (steps of 0.02 in ln V), and the shape and atoms relaxed, in the same magnetic order, the pressure changes by +2.63 and −2.49 GPa, which is a bulk modulus of 128 GPa. Each 1% of volume changes a by 0.34%, b by −0.03% and c by 0.55%, and the angles too.", "The integral of the spin density's size, which is 0.78 μB per atom, changes by −4.15% when squeezed and by +4.06% when stretched, so d ln m/d ln V is 2.05."]}, "run_times": {"this_property": ["r²SCAN relaxation in a fixed cell, 9 runs (16 atoms, 360 k-points, spin-polarised): from 23 s (1 step) to 1.7 min (4 steps) on 16 vCPUs, summing to 11 min."]}}